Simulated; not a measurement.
{"material": "amorphous C₅₆B₂₉N₁₅ at 2.857 g/cm³", "nominal_atomic_percent": {"B": 29.0, "C": 56.0, "N": 15.0}, "how_its_cells_were_made": "Learned potentials (NEPs) cooled 6 melts of about 100 atoms (starting temperature 4700 to 4800 K) at 10 to 11 K/ps, at the stated density. Of several coolings of each, the amorphous one of lowest energy was annealed by the learned potential PET-MAD. The amorphous ones were 2 from NEP89. VASP, in r²SCAN+rVV10 without spin, then relaxed each glass's atoms at 0 K. Springs hindered gas molecules from forming while it was hot. The density is an input. So fast a quench leaves far more dangling bonds than a real film has, and the composition may really crystallise or unmix.", "cell": "Number 1 of 2. One cell's values scatter about the glass's.", "atoms_in_the_cell": {"B": 29, "C": 56, "N": 15}, "structure": {"method": "A learned potential's quench, last relaxed in r²SCAN+rVV10 by our DFT code.", "cubic_cell_side_angstrom": 8.859, "positions_angstrom": {"B": [[8.08, 5.64, 2.3], [3.28, 8.44, 3.41], [1.43, 6.33, 6.66], [0.84, 5.6, 0.37], [6.94, 7.36, 4.1], [1.25, 2.92, 5.25], [3.87, 5.19, 3.38], [0.37, 3.79, 2.93], [1.85, 1.96, 3.04], [3.06, 3.55, 1.86], [8.8, 7.54, 8.26], [2.57, 0.85, 5.41], [1.46, 2.03, 7.39], [6.01, 5.94, 2.58], [4.12, 6.1, 7.68], [8.37, 5.49, 4.81], [4.75, 2.26, 5.59], [6.53, 7.72, 1.54], [3.9, 3.42, 7.74], [6.54, 6.39, 6.25], [1.66, 5.61, 4.46], [4.34, 5.17, 0.94], [3.93, 1.87, 3.35], [5.45, 4.35, 7.63], [7.98, 2.31, 1.17], [6.45, 1.4, 1.87], [5.6, 0.52, 3.51], [5.64, 8.61, 5.84], [2.15, 7.55, 8.73]], "C": [[4.97, 0.99, 6.36], [7.7, 1.3, 7.72], [3.47, 4.74, 5.72], [4.23, 2.56, 1.97], [5.16, 7.34, 8.02], [0.72, 5.31, 5.77], [6.11, 3.03, 3.47], [2.85, 8.62, 7.84], [1.3, 6.98, 3.72], [8.04, 1.05, 0.18], [4.05, 3.54, 6.25], [0.84, 7.9, 4.63], [0.85, 3.97, 6.29], [8.31, 0.53, 6.66], [6.4, 4.13, 5.57], [6.99, 2.49, 7.39], [0.18, 8.29, 6.95], [6.28, 6.91, 0.2], [7.8, 1.56, 2.69], [7.0, 2.91, 6.06], [5.16, 2.03, 4.14], [3.33, 6.03, 6.38], [6.08, 3.11, 8.38], [2.72, 8.43, 6.29], [8.69, 0.48, 2.95], [7.69, 2.15, 5.06], [5.74, 5.76, 1.1], [6.65, 3.33, 0.96], [0.82, 3.49, 7.59], [0.36, 4.18, 0.0], [5.69, 0.1, 1.87], [4.36, 0.14, 1.06], [0.24, 8.48, 1.9], [2.32, 7.61, 1.38], [1.19, 7.77, 6.05], [5.99, 4.25, 4.27], [5.72, 2.79, 2.03], [3.41, 7.3, 5.59], [7.02, 4.79, 1.11], [4.57, 2.17, 8.46], [0.07, 0.18, 4.29], [1.11, 7.24, 2.22], [0.44, 3.28, 1.34], [3.92, 1.61, 0.89], [1.82, 2.62, 1.46], [4.4, 8.62, 8.41], [2.77, 0.97, 3.84], [7.38, 2.37, 3.74], [2.06, 1.0, 8.31], [8.35, 0.97, 5.33], [3.38, 8.24, 1.9], [7.88, 5.16, 8.83], [7.61, 6.44, 8.42], [8.68, 8.67, 0.59], [4.76, 0.98, 7.69], [2.47, 1.67, 0.57]], "N": [[1.31, 6.52, 8.19], [6.1, 5.08, 6.55], [5.84, 7.53, 6.74], [8.46, 4.85, 3.5], [7.15, 6.9, 2.69], [4.1, 4.79, 8.4], [7.4, 6.51, 5.11], [0.52, 6.07, 1.66], [3.39, 4.98, 1.99], [1.16, 2.94, 3.8], [1.82, 1.87, 6.0], [2.93, 4.83, 4.43], [5.31, 5.3, 3.64], [3.61, 7.35, 4.32], [6.09, 8.46, 4.45]]}}, "density": {"method": "It's an input.", "g_per_cm3": 2.86}, "pressure": {"method": "The static pressure at that density, in r²SCAN+rVV10 by our DFT code.", "known_error": "It was within 1.5 GPa of VASP's in 19 films. It depends on the quench, and isn't a prediction of a deposited film's stress.", "caution": "Some of these results are doubtful; see the notes after them.", "gpa": 13.0, "notes_on_the_results": {"caution": ["At this density the quenched network is strongly compressed, so the values below aren't those of a film that is free of stress."]}}, "thermal_conductivity": {"method": "Calculated by the harmonic theory of Allen and Feldman, in r²SCAN+rVV10 without spin, by our plane-wave PAW DFT code. That relaxed the cell's atoms again at its volume, to 0.003 eV/Å, and found its force constants by perturbation theory, at 500 eV and the k-point (¼, ¼, ¼). They were interpolated to 4×4×4 wavevectors, with the long-ranged forces of the Born charges. A mode's diffusivity sums its couplings to the others by the heat flux, and we gave that sum's delta function a Gaussian's standard deviation of 2.6 meV, which is four spacings of the lower half of the modes. The modes have Bose–Einstein statistics, and the structure is frozen at every temperature. Anharmonicity, the long free paths of sound waves, any electrons' heat and a film's interfaces are left out.", "known_error": "It failed its check, and can read far too low. For 17 films of silicon nitride, silicon and carbon at room temperature, it gave a median 0.7 of the measured value, and 0.4 to 1.0 for eight in ten. It told them apart no better than one constant does. Hydrogenated silicon came out at a third of the measured value, and a bulk diamond-like carbon at under a tenth. Three carbon films read 0.8 to 1.5 at room temperature, and 0.4 to 0.9 at 100 K.", "cautions": ["Some of these results are doubtful; see the notes after them."], "at_300_k_w_per_m_k": 2.19, "along_x_y_and_z_at_300_k_w_per_m_k": [1.4, 2.21, 2.95], "by_temperature_w_per_m_k": {"100 K": 0.509, "150 K": 0.958, "200 K": 1.42, "250 K": 1.83, "300 K": 2.19, "400 K": 2.72, "500 K": 3.07, "600 K": 3.31}, "notes_on_the_results": {"cautions": ["In this cell, halving or doubling the Gaussian changes the value at 100 K by 32%."]}}, "dielectric_response": {"method": "Perturbation theory in r²SCAN+rVV10 by our DFT code, on a shifted 2×2×2 mesh, with the ions' part from the harmonic modes at Γ. One soft mode can dominate that part in a cell.", "known_error": "These weren't checked against measurements, and defect levels in a quenched cell's gap can inflate them. In 16 cells the electronic constant was a median 7% above that of a method in VASP, and the static one 11%.", "electronic_dielectric_constant": 9.66, "static_dielectric_constant": 12.8, "mean_born_charges_e": {"B": 1.92, "C": -0.36, "N": -2.35}}, "notes_on_the_results": {"remarks": ["4 of the 6 melts ended with crystallites or stacked layers, and are left out."]}, "run_times": ["r²SCAN+rVV10 relaxation, perturbation theory with a field and Allen–Feldman sums in our DFT code (100 atoms): 430 s on 16 vCPUs (AMD EPYC)."]}